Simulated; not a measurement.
{"formula": "ZnIn2VO6", "space_group": "P1", "property": "lattice thermal conductivity", "of": {"temperature_K": 300}, "method": {"name": "the phonons' Boltzmann equation with three-phonon, four-phonon and isotope scattering but none by spins, and wave-like tunnelling between branches, on forces from r²SCAN+U", "program": "The DFT code, phono3py 4.13 and FourPhonon 1.3, with our own scripts for the force constants", "known_error": "In our test of r²SCAN near 300 K on 44 crystals that are bonded in three dimensions, it lay typically 13% above single crystals' measured values and 50% above polycrystals', and one in ten was off by a factor of 2. None of those was a metal or a magnet, or held hydrogen."}, "notes": ["The crystal is taken as perfectly ordered, and any mixing of its elements on one kind of site, as in a solid solution, would usually lower the conductivity, and greatly if their masses differ widely.", "The conductivity is a mean over directions, for the perfect lattice as it is at 0 K, whether or not that survives to this temperature.", "The force constants were fitted to the forces in 296 randomly displaced supercells, with Born charges found by perturbation theory with PBEsol+U, on the crystal as relaxed in that, with a U of 2.4 eV on V.", "The forces are those of the ferromagnetic state that was calculated, at 0 K. Heat that the spins carry is left out, and so is their scattering of phonons. That scattering would lower the lattice's part, above all where the spins are disordered. In our test at 300 K, MnF₂, MnO and MnTe, and NiO and Fe₂O₃ with a U, came out at 0.7 to 1.4 times their measured conductivities, but Cr₂O₃ at 3.4 times.", "The strongest bonds set the cubic forces' share, which says little of a loosely held atom.", "The carriers' medians are weighted by the heat that each mode carries, and that of the free path needn't be the product of the other two. These medians follow whichever modes still carry the heat, so more scattering can raise them.", "Branches are counted from the lowest at each wavevector.", "The phonons' mesh has 891 wavevectors, and a listed mode's share of the heat is that of all its equivalent wavevectors together. The modes nearest Γ also stand for the longer waves that the mesh misses, so their shares, and those of the lowest frequencies, depend on the mesh.", "Tunnelling between branches is in the conductivity, and is left out of the shares of the heat and of the medians.", "An element's sites are numbered in the order in which the structure lists them.", "The heat capacity and the diffusivity too are the vibrations' alone.", "Wavevectors q are in the reciprocal axes of the conventional cell.", "The remaining notes are on the crystal's structure and ground state.", "r²SCAN+U can choose the wrong magnetic order, or give one to a crystal that really has none.", "A U can give moments to a compound with one d electron that really has none, as it does the metal SrVO₃, and VO₂, whose ions really pair."], "structure": {"cell": {"a": 5.214, "b": 5.319, "c": 5.572, "alpha": 117.06, "beta": 91.66, "gamma": 118.38}, "sites": [["Zn", "1a", 0, 0, 0], ["In", "1a", 0.2211, 0.4751, 0.6859], ["In", "1a", 0.7086, 0.4615, 0.1906], ["V", "1a", 0.51, 0.0433, 0.5572], ["O", "1a", 0.1424, 0.6129, 0.3916], ["O", "1a", 0.3074, 0.2309, 0.8511], ["O", "1a", 0.3768, 0.2051, 0.3535], ["O", "1a", 0.6232, 0.9632, 0.8582], ["O", "1a", 0.7528, 0.9523, 0.3745], ["O", "1a", 0.8749, 0.5299, 0.8453]], "relaxed_in": "r²SCAN+U (U = 1 eV on V)", "starting_structure": "a calculated one from the Alexandria database"}, "values": {"conductivity_W_per_m_K": 5.7, "conductivity_by_axis_W_per_m_K": {"a": 5.8, "b": 6.0, "c": 5.8}, "principal_conductivities_W_per_m_K": [5.3, 5.6, 6.2], "isotopically_pure_conductivity_W_per_m_K": 5.7, "conductivity_in_100_nm_grains_W_per_m_K": 3.6, "conductivity_by_axis_within_one_100_nm_grain_W_per_m_K": {"a": 3.6, "b": 3.8, "c": 3.5}, "frequency_below_which_heat_is_carried_in_100_nm_grains_cm-1": {"50%": 71, "90%": 184}, "percent_of_heat_by_the_lowest_three_branches_in_100_nm_grains": 76, "lattice_thermal_diffusivity_mm2_per_s": 2.0, "isochoric_heat_capacity_MJ_per_m3_K": 2.81, "heat_carriers": {"median_free_path_nm": 54, "median_speed_km_per_s": 3.0, "median_lifetime_ps": 15, "percent_of_heat_capacity_that_carries_half_the_heat": 0.49}, "frequency_below_which_heat_is_carried_cm-1": {"50%": 52, "90%": 137}, "percent_of_heat_by_frequency_cm-1": {"0 to 50": 45, "50 to 75": 24, "75 to 100": 14, "100 to 125": 4, "125 to 150": 4, "150 to 175": 2, "175 to 200": 1, "200 to 225": 1, "over 225": 5}, "percent_of_heat_by_branch": {"1": 25, "2": 39, "3": 20, "4": 2, "5": 2, "6": 2, "7 to 30": 9}, "modes_that_carry_the_most_heat": [{"branch": 3, "at": "q = (0, 0, 1/9)", "equivalent_wavevectors": 2, "frequency_cm-1": 45, "speed_km_per_s": 5.7, "lifetime_ps": 36, "percent_of_heat": 3.1}, {"branch": 2, "at": "q = (1/11, −1/9, 1/9)", "equivalent_wavevectors": 2, "frequency_cm-1": 33, "speed_km_per_s": 3.5, "lifetime_ps": 77, "percent_of_heat": 2.4}, {"branch": 2, "at": "q = (1/11, 0, −1/9)", "equivalent_wavevectors": 2, "frequency_cm-1": 30, "speed_km_per_s": 3.4, "lifetime_ps": 81, "percent_of_heat": 2.4}, {"branch": 2, "at": "q = (0, 1/9, 0)", "equivalent_wavevectors": 2, "frequency_cm-1": 34, "speed_km_per_s": 3.4, "lifetime_ps": 81, "percent_of_heat": 2.4}, {"branch": 3, "at": "q = (1/11, −1/9, 0)", "equivalent_wavevectors": 2, "frequency_cm-1": 52, "speed_km_per_s": 6.3, "lifetime_ps": 20, "percent_of_heat": 2.2}, {"branch": 1, "at": "q = (1/11, 0, −1/9)", "equivalent_wavevectors": 2, "frequency_cm-1": 29, "speed_km_per_s": 3.2, "lifetime_ps": 75, "percent_of_heat": 2.0}, {"branch": 1, "at": "q = (1/11, −1/9, 1/9)", "equivalent_wavevectors": 2, "frequency_cm-1": 31, "speed_km_per_s": 3.4, "lifetime_ps": 66, "percent_of_heat": 2.0}, {"branch": 3, "at": "q = (1/11, 0, 0)", "equivalent_wavevectors": 2, "frequency_cm-1": 47, "speed_km_per_s": 6.5, "lifetime_ps": 19, "percent_of_heat": 2.0}], "heat_capacity_weighted_anharmonic_linewidth_percent_of_frequency": 2.5, "cubic_forces_at_classical_thermal_displacements_percent_of_harmonic": 16, "four_phonon_percent_of_heat_carrying_phonons_scattering": 8, "tunnelling_percent_of_conductivity": 6}, "ground_state": {"method": "r²SCAN+U", "program": "dft", "energy_above_hull_meV_per_atom": 57, "magnetic_order": "ferromagnetic"}, "notes_on_the_results": {"notes": ["The direction of the lowest principal value lies 39° from the normal to b and c.", "The conductivity would be 8% higher without four-phonon scattering, and unchanged in the relaxation-time approximation.", "Our own correction for the longest sound waves, which phono3py's mesh samples poorly, gives 16% of the conductivity.", "The grains' walls are taken to scatter every phonon. The conductivity in grains includes 0.34 W/(m K) of tunnelling, which was calculated again with the walls' scattering added to the modes' widths. The values by axis within one grain include tunnelling.", "Tunnelling isn't calculated again for the mean values without four-phonon scattering and with one isotope of each element, but is held at 0.33 W/(m K).", "By the fitted force constants, the lowest optical mode at Γ is 108 cm⁻¹, with 57% of its kinetic energy on Zn, 24% on In (17% on In2) and 14% on O; and the lowest mode of the waves that double the cell, at q = (1/2, 0, 0), is 73 cm⁻¹, with 54% of its kinetic energy on Zn and 34% on In (25% on In1). A mode can be low because its atoms are heavy, so these shares needn't show which atom is held most loosely.", "A separate calculation of its harmonic spectrum, by frozen waves, found no imaginary mode at its own wavevectors."]}, "run_times": {"this_property": ["Drawing of randomly displaced supercells: 2 s on 4 vCPUs (Intel Xeon).", "r²SCAN+U single point, 286 runs (spin-polarised): from 9 s (30 atoms, 16 k-points) to 78 s (50 atoms, 12 k-points) on 16 vCPUs, summing to 1.8 h.", "r²SCAN+U single point, 14 runs (30 atoms, 12 k-points, spin-polarised): 34 to 52 s each on 4 vCPUs (Intel Xeon), summing to 11 min.", "PBEsol+U single point, 4 runs (10 atoms, spin-polarised): from 11 s (48 k-points, light settings) to 24 s (100 k-points) on 4 vCPUs (Intel Xeon), summing to 68 s.", "PBEsol+U single point (10 atoms, 7×7×7 k-mesh, spin-polarised): 20 s on 16 vCPUs (AMD EPYC).", "PBEsol+U search for the lowest filling of the orbitals, 2 runs (10 atoms, 3×3×3 k-mesh, spin-polarised, light settings): 10 to 22 s each on 4 vCPUs (Intel Xeon).", "PBEsol+U relaxation (10 atoms, 100 k-points, spin-polarised, 7 steps): 17 s on 16 vCPUs (AMD EPYC).", "PBEsol+U single point with band energies, 3 runs (10 atoms, 7×7×7 k-mesh, spin-polarised): from 17 s (bands at 23 k-points) to 26 s (bands at 263 k-points) on 16 vCPUs (AMD EPYC), summing to 60 s.", "PBEsol+U DFPT permittivity and Born charges with their ground state (10 atoms, 6×6×6 k-mesh, further k-points of its own for the field's response, spin-polarised): 91 s on 16 vCPUs (AMD EPYC).", "phono3py and FourPhonon, phonon Boltzmann transport with three-phonon scattering and randomly sampled four-phonon processes, after a fit of force constants to given forces (10 atoms, 891 three-phonon q-points): 18 min on 16 vCPUs (Intel Xeon).", "Together these used 35 vCPU-hours."]}}